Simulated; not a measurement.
{"series": "SiCl2OC(CH3)(CHC(CH3)(O))*, on the clean faces of conductors", "what_changes": "the face", "about": "These values are gathered from the members' own records, and the series may have further members that aren't given here. A pair of members is compared in the methods that have both. The methods disagree on it if two put it in opposite orders, each by more than any stated margin, and it's otherwise too close to tell if one is within that margin. Signs are counted likewise. A percentage is null where the mean size is within the margin. Agreement between methods doesn't show that they're right.", "quantities": [{"quantity": "the energy of 5 CH4(g) + 2 H2O(g) + SiH4(g) + 2 HCl(g) → SiCl2OC(CH3)(CHC(CH3)(O))* + 11.5 H2(g), in eV", "methods_and_checks": ["Plane-wave PAW DFT. rev-vdW-DF2 made the structures and vibrations, from starts that learned potentials proposed, and r²SCAN+rVV10, optB88-vdW and RPBE are single points on those structures. optB88-vdW is close kin to rev-vdW-DF2, so their agreement shows little, and RPBE has no dispersion, so it binds large fragments too weakly. A star marks what is adsorbed. Each fragment is alone in its cell on a clean face, where a film that grows is crowded and rough. Energies are electronic, with no zero-point energy unless they say so. Against 9 binding energies of H, O and small molecules on Ru, Rh and Ir, derived from measurements, the mean absolute error was 0.33 eV (29% of the mean size) in rev-vdW-DF2, 0.49 (43%) in r²SCAN+rVV10, 0.33 (29%) in optB88-vdW and 0.29 (25%) in RPBE. In rev-vdW-DF2, all of them were too strong. RPBE's error is mostly that of NH₃ and two alkanes, which it binds too weakly or not at all. In rev-vdW-DF2, 7 differences between them of over 0.2 eV (0.61 on average) were 25% off, and 100% had the right sign. So rev-vdW-DF2 missed our pass mark (0.2 eV and 25%, with differences under 50% off and 85% right in sign). Trends between faces are barely tested. No measured case had a halogen, a precursor or a large ligand, or was on Mo or a compound."], "members": [{"member": "CoSi(100)", "rev-vdW-DF2": 0.35, "r²SCAN+rVV10": 0.66, "optB88-vdW": 0.11, "RPBE": 3.6}, {"member": "CoSi₂(110)", "rev-vdW-DF2": 0.92, "r²SCAN+rVV10": 1.18, "optB88-vdW": 0.73, "RPBE": 4.26}, {"member": "CoSi₂(111)", "rev-vdW-DF2": 1.35, "r²SCAN+rVV10": 1.53, "optB88-vdW": 1.26, "RPBE": 4.62}, {"member": "CsCl-type RuSi(110)", "rev-vdW-DF2": 1.15, "r²SCAN+rVV10": 1.59, "optB88-vdW": 1.0, "RPBE": 4.45}, {"member": "IrSi(011)", "note": "In DFT 1 of its 4 starts didn't stay whole, and the lowest of those became SiClOC(CH3)(CHC(CH3)(O))* + Cl*, so this minimum may be a high and short-lived one, whose energy is no guide to how strongly the face binds it.", "rev-vdW-DF2": 0.43, "r²SCAN+rVV10": 0.59, "optB88-vdW": 0.22, "RPBE": 3.59}, {"member": "MnP-type RhSi(011)", "note": "In DFT 1 of its 4 starts didn't stay whole, and the lowest of those became SiClOC(CH3)(CHC(CH3)(O))* + Cl*, so this minimum may be a high and short-lived one, whose energy is no guide to how strongly the face binds it.", "rev-vdW-DF2": 0.39, "r²SCAN+rVV10": 0.72, "optB88-vdW": 0.14, "RPBE": 3.76}, {"member": "NiSi(010)", "rev-vdW-DF2": 0.37, "r²SCAN+rVV10": 0.57, "optB88-vdW": 0.14, "RPBE": 3.36}, {"member": "NiSi(111)", "note": "It moves an atom of the slab by 0.77 Å, so it doesn't simply lie on the face as that was cut.", "rev-vdW-DF2": 0.32, "r²SCAN+rVV10": 0.51, "optB88-vdW": 0.13, "RPBE": 3.84}, {"member": "NiSi₂(111)", "rev-vdW-DF2": 1.17, "r²SCAN+rVV10": 1.49, "optB88-vdW": 0.82, "RPBE": 4.1}, {"member": "PtSi(011)", "note": "In DFT 2 of its 5 starts didn't stay whole, and the lowest of those became SiClOC(CH3)(CHC(CH3)(O))* + Cl*, so this minimum may be a high and short-lived one, whose energy is no guide to how strongly the face binds it.", "rev-vdW-DF2": 0.27, "r²SCAN+rVV10": 0.34, "optB88-vdW": -0.04, "RPBE": 3.1}, {"member": "ScSi(010)", "rev-vdW-DF2": -0.69, "r²SCAN+rVV10": -0.11, "optB88-vdW": -1.13, "RPBE": 2.48}], "agreement": {"margin": 0.05, "all methods but RPBE": {"on_each_member's_sign": {"agree": 10, "disagree": 0, "too_close_to_tell": 1}, "on_each_pair's_order": {"agree": 42, "disagree": 3, "too_close_to_tell": 10}}, "all methods": {"on_each_member's_sign": {"agree": 9, "disagree": 1, "too_close_to_tell": 1}, "on_each_pair's_order": {"agree": 40, "disagree": 8, "too_close_to_tell": 7}}, "r²SCAN+rVV10 against rev-vdW-DF2": {"on_each_member's_sign": {"agree": 11, "disagree": 0}, "on_each_pair's_order": {"agree": 43, "disagree": 2, "too_close_to_tell": 10}, "mean_difference": 0.276, "mean_absolute_difference_as_percent_of_the_mean_size": 41.0, "mean_absolute_difference_in_changes_between_members_as_percent_of_their_mean_size": 25.7}, "optB88-vdW against rev-vdW-DF2": {"on_each_member's_sign": {"agree": 10, "disagree": 0, "too_close_to_tell": 1}, "on_each_pair's_order": {"agree": 46, "disagree": 0, "too_close_to_tell": 9}, "mean_difference": -0.241, "mean_absolute_difference_as_percent_of_the_mean_size": 35.8, "mean_absolute_difference_in_changes_between_members_as_percent_of_their_mean_size": 17.5}, "RPBE against rev-vdW-DF2": {"on_each_member's_sign": {"agree": 10, "disagree": 1}, "on_each_pair's_order": {"agree": 43, "disagree": 3, "too_close_to_tell": 9}, "mean_difference": 3.19, "mean_absolute_difference_as_percent_of_the_mean_size": 474.1, "mean_absolute_difference_in_changes_between_members_as_percent_of_their_mean_size": 38.0}}}]}